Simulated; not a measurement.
{"formula": "Ba2NdSbO6", "space_group": "R-3", "property": "point defect", "of": {"defect": "V on Sb's site"}, "method": {"name": "HSE06 supercell at one k-point, with the atoms held where r²SCAN left them after a search in PBEsol, and corrected for its size", "program": "VASP 6.6.1, with our DFT code for the band gap and the permittivities, and pydefect 0.10.1 for the correction", "known_error": "Twelve levels of V to Ni in five semiconductors, none an oxide or halide, lay 0.2 eV too near the valence band on average and up to 0.75."}, "notes": ["Charges from +4 to −4 were calculated, in a supercell of 60 atoms whose images lie 10.5 Å apart. There, at one mean-value k-point, away from Γ, VASP relaxed 44 defect structures with PBEsol, and then, with r²SCAN, the best at each charge that the defect held. A relaxation stops, often at its first step in the second functional, once it is predicted to gain under 4 meV more in the first or 8 meV in the second, and that gain is counted. One that runs out of steps may have up to 50 meV left. The size correction (after Kumagai and Oba) uses a static permittivity of 21 to 26 by axis.", "Where V has a partly filled d or f shell, its levels are less sure, since its structures and spins come from semilocal functionals, and a hybrid too can misplace such a shell.", "An electron that might trap itself beside it wasn't sought. This V has no valence electron left to give once the defect's charge is 0, so at +2 the further holes are on the host's atoms. Only the nearest neighbours are listed, so longer bonds may be left out.", "The remaining notes are on the crystal's structure and ground state.", "Nd is calculated as trivalent, with its 4f electrons held in the core, so their moment and levels are left out. Its PAW file is pslibrary's, regenerated with an added f projector that was set by agreement with VASP.", "The gap in r²SCAN is usually too narrow, but the 4f levels that are left out, above all Pr's and Tb's, can really lie inside a wide gap, and make the real one narrower still.", "The ground state's values with spin–orbit coupling are our DFT code's without it, plus the changes that VASP finds in r²SCAN, since our DFT code can't add it with our PAW files that hold 4f electrons in the core."], "caution": "Some of these results are doubtful; see the notes after them.", "structure": {"cell": {"a": 6.087, "c": 14.798}, "sites": [["Ba", "6c", 0, 0, 0.251], ["Nd", "3a", 0, 0, 0], ["Sb", "3b", 0, 0, 0.5], ["O", "18f", 0.0273, 0.4727, 0.2443]], "relaxed_in": "r²SCAN", "starting_structure": "a calculated one from the Materials Project"}, "values": {"host_band_gap_eV": 5.73, "stable_charges": [2, 0, -1, -2, -4], "transition_levels": [{"charges": "+2/0", "above_valence_band_eV": 1.28, "below_conduction_band_eV": 4.45}, {"charges": "0/-1", "above_valence_band_eV": 2.58, "below_conduction_band_eV": 3.14}, {"charges": "-1/-2", "above_valence_band_eV": 3.63, "below_conduction_band_eV": 2.09}, {"charges": "-2/-4", "above_valence_band_eV": 4.68, "below_conduction_band_eV": 1.05}]}, "ground_state": {"method": "r²SCAN", "program": "our DFT code", "energy_above_hull_meV_per_atom": 0, "magnetic_order_without_4f_moments": "none"}, "notes_on_the_results": {"notes": ["VASP then ran HSE06 on eight of the defect's structures and on the perfect cell, with the atoms held. Those are the states that were stable in r²SCAN or might become so, with any other spin that lay lowest in PBEsol but that neither of the two could hold, and the hybrid hasn't tested any other charge. The valence-band top is the perfect cell's highest level, moved by r²SCAN's step from its k-point to the true top, and the gap of 5.7 eV is HSE06's by our DFT code. These values leave out spin–orbit coupling, which hardly changes the ground state's gap. The 4f electrons of Nd are held in the core, so any band edge, level or trapping that they would bring is left out.", "As the Fermi level rises through the gap, the defect's charge goes from +2 to 0, then −1, then −2, then −4. (+2/0) lies 1.28 eV above the valence-band top and 4.45 eV below the conduction-band bottom. It takes more than one electron at once (negative U), and there the charge +1 lies 0.34 eV higher. (0/−1) lies 2.58 eV above the valence-band top and 3.14 eV below the conduction-band bottom. (−1/−2) lies 3.63 eV above the valence-band top and 2.09 eV below the conduction-band bottom. (−2/−4) lies 4.68 eV above the valence-band top and 1.05 eV below the conduction-band bottom. It takes more than one electron at once (negative U), and there the charge −3 lies 0.77 eV higher.", "Counting from the valence-band top, the study from r²SCAN's energies, in the same gap, has (+3/+2) at 0.39 eV; (+2/0) at 1.15 eV; (0/−1) at 3.25 eV; (−1/−2) at 4.10 eV; (−2/−4) at 4.79 eV. Not all of that study's levels are settled.", "At a charge of 0, it has 6 O at 1.92 Å, where Sb had 6 O at 2.00 Å. At a charge of −1, with one unpaired electron and 93% of the atoms' spin on one V, it has 6 O at 1.92 to 2.01 Å, where Sb had 6 O at 2.00 Å. At a charge of −2, with two unpaired electrons and 97% of the atoms' spin on one V, it has 6 O at 2.02 to 2.06 Å, where Sb had 6 O at 2.00 Å. At a charge of +2, it has 6 O at 1.75 to 2.13 Å, where Sb had 6 O at 2.00 Å, and lies 0.3 Å off the site, and 2 O atoms have moved 0.7 to 0.8 Å off their sites, and two O have formed a bond of 1.49 Å. At a charge of −4, with two unpaired electrons and 96% of the atoms' spin on one V, it has 6 O at 1.99 to 2.09 Å, where Sb had 6 O at 2.00 Å, and 3 O atoms have moved 0.5 to 0.7 Å off their sites.", "At a charge of +3, HSE06 leaves a force of 2.6 eV/Å, net of any in the perfect cell, on an atom of a localised state that misses being stable by 0.15 eV, so that state might gain up to some tenths of an eV by relaxing.", "In the study in r²SCAN, but for the move of the valence-band top to HSE06's, the last hole at a charge of +2 is bound hardly more deeply, if at all, than one that traps itself in the perfect crystal, which gains 0.48 eV with its self-interaction avoided. So it may belong or pass to the host, and that charge may not be stable. HSE06 often makes so wide a gap too narrow, by a few tenths of an eV or, in the widest, by over 2 eV, so levels may lie further from one edge or both than is given, and one just inside the true gap may be missed."]}, "run_times": {"this_property": ["Our DFT code, r²SCAN single point (10 atoms, 4×4×4 k-mesh): 4 s on 4 vCPUs (AMD EPYC).", "Our DFT code, HSE06 single point with band energies (10 atoms, 3×3×3 k-mesh, bands at 1 k-point): 17 s on 16 vCPUs (Intel Xeon).", "Our DFT code, r²SCAN single point with band energies (10 atoms, 5×5×5 k-mesh, bands at 4 k-points): 8 s on 4 vCPUs (Intel Xeon).", "Our DFT code, r²SCAN DFPT Γ-point phonons, permittivity and Born charges with their ground state (10 atoms, 4×4×4 k-mesh, 4×4×4 k-mesh for the field's response in a reduced basis, 8×8×8 k-mesh for the sum of the electric susceptibility): 2.8 min on 16 vCPUs (AMD EPYC).", "pydefect, finite-size charge corrections, 56 runs: 1 to 3 s each on 4 vCPUs (AMD EPYC), summing to 2.1 min.", "Its runs, timed or not, include those on the perfect crystal, and the semilocal search for the defect's structures."]}}